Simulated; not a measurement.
{"formula": "C16H28N2O4", "space_group": "P-1", "property": "effective masses", "method": {"name": "r²SCAN+rVV10 without spin–orbit coupling or phonons, as the bare bands' conductivity masses, averaged over each edge's carriers at 300 K", "program": "The DFT code and BoltzTraP2 26.3.1"}, "notes": ["A carrier's mass is the harmonic mean over directions.", "The distance to the next band is the least at one k-point, among the states within 0.1 eV of the edge.", "A density-of-states mass gives the effective density of states at 300 K, and can lie under the conductivity mass where a band isn't parabolic.", "Values are capped at 50 mₑ. A heavier mass is only rough, and the interpolation's noise can make it far too light.", "Coordinates of k are in the reciprocal axes of the conventional cell.", "The remaining notes are on the crystal's structure and ground state.", "In a crystal of molecules, the gap in r²SCAN+rVV10 was typically 35 to 45% narrower than by G₀W₀ in our tests."], "structure": {"cell": {"a": 6.816, "b": 7.242, "c": 9.404, "alpha": 105.78, "beta": 105.08, "gamma": 106.12}, "sites": [["C", "2i", 0.0197, 0.4028, 0.302], ["C", "2i", 0.0403, 0.9578, 0.7754], ["C", "2i", 0.0652, 0.8849, 0.2328], ["C", "2i", 0.2328, 0.2788, 0.4748], ["C", "2i", 0.3383, 0.1207, 0.4762], ["C", "2i", 0.4012, 0.5468, 0.1096], ["C", "2i", 0.4478, 0.6753, 0.0267], ["C", "2i", 0.4534, 0.3698, 0.084], ["H", "2i", 0.0475, 0.6116, 0.821], ["H", "2i", 0.0606, 0.271, 0.8207], ["H", "2i", 0.116, 0.6248, 0.654], ["H", "2i", 0.119, 0.9794, 0.8992], ["H", "2i", 0.1127, 0.2569, 0.5334], ["H", "2i", 0.1387, 0.5602, 0.3723], ["H", "2i", 0.1679, 0.9804, 0.723], ["H", "2i", 0.179, 0.895, 0.1685], ["H", "2i", 0.309, 0.2649, 0.2187], ["H", "2i", 0.3569, 0.4357, 0.5393], ["H", "2i", 0.323, 0.5838, 0.1944], ["H", "2i", 0.4143, 0.1326, 0.5972], ["H", "2i", 0.4114, 0.8149, 0.0485], ["H", "2i", 0.4653, 0.1466, 0.4237], ["O", "2i", 0.1799, 0.9154, 0.3925], ["O", "2i", 0.4119, 0.2391, 0.1614], ["N", "2i", 0.1247, 0.2537, 0.3098]], "relaxed_in": "r²SCAN+rVV10", "starting_structure": "a measured one from the Crystallography Open Database"}, "values": {"electron_mass_mₑ": 40, "electron_masses_by_direction_mₑ": {"at 7° from b": 20, "at 10° from a": 46, "at 3° from the normal to the ab plane": "over 50"}, "electron_density_of_states_mass_mₑ": 15, "effective_density_of_conduction_states_at_300_K_per_cm3": 1.4e+21, "conduction_bottom_at": "zone-boundary point k = (0.5, 0, −0.5)", "distance_to_the_next_conduction_band_eV": 0.6, "hole_mass_mₑ": 42, "hole_masses_by_direction_mₑ": {"at 11° from c": 22, "at 19° from the normal to the bc plane": 44, "at 8° from the normal to the ac plane": "over 50"}, "hole_density_of_states_mass_mₑ": 15, "effective_density_of_valence_states_at_300_K_per_cm3": 1.5e+21, "valence_top_at": "zone-boundary point k = (0.5, 0, 0)", "distance_to_the_next_valence_band_eV": 0.83}, "ground_state": {"method": "r²SCAN+rVV10", "program": "dft", "energy_above_hull_meV_per_atom": 166, "magnetic_order": "none"}, "notes_on_the_results": {"notes": ["The conduction band comes within 0.02 eV of its bottom at the zone-boundary point k = (0.5, 0, 0) too.", "Electrons, whose edge lies at the zone-boundary point k = (0.5, 0, −0.5): 20.0 mₑ at 7° from b, 45.8 at 10° from a and 400 at 3° from the normal to the ab plane, with a harmonic mean of 40.4. Their band comes within 0.02 eV of that edge at the zone-boundary point k = (0.5, 0, 0), where the gap counts as direct. Their density-of-states mass, with all bands and valleys, is 14.7 mₑ. At the edge's own wavevector, the next band lies 0.61 eV higher. Among the states within 0.1 eV of the edge, that vertical distance falls to about 0.60 eV.", "Holes, whose edge lies at the zone-boundary point k = (0.5, 0, 0): 22.5 mₑ at 11° from c, 43.7 at 19° from the normal to the bc plane and 270 at 8° from the normal to the ac plane, with a harmonic mean of 42.2. Their density-of-states mass, with all bands and valleys, is 15.0 mₑ. At the edge's own wavevector, the next band lies 0.88 eV lower. Among the states within 0.1 eV of the edge, that vertical distance falls to about 0.83 eV.", "The remaining notes are on the crystal's structure and ground state.", "Its volume ends 6% smaller than in the measured structure from which it began. The calculation leaves out thermal and zero-point expansion."], "on_the_method": {"known_error": "We have no test on crystals of molecules or on bands as narrow as its electrons' and holes', whose masses depend strongly on the functional, and whose real carriers often hop as small polarons."}}, "run_times": {"this_property": ["r²SCAN+rVV10 single point with band energies, 4 runs (50 atoms, 36 k-points): from 10 s (bands at 43 k-points) to 29 s (bands at 320 k-points) on 16 vCPUs (AMD EPYC), summing to 78 s.", "BoltzTraP2, band interpolation and Boltzmann transport (50 atoms, 2 bands, 81 irreducible k-points): 3 s on 4 vCPUs (AMD EPYC).", "Together these used 21 vCPU-minutes."]}}